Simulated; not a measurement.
{"formula": "KCdF3", "space_group": "Pnma", "property": "electronic permittivity and Born charges", "method": {"name": "HSE06 perturbation theory, with the ions held, on the structure from r²SCAN", "program": "dft", "known_error": "In our tests of HSE06 on 19 crystals without moments, the electronic permittivity was typically 2% from the measured one, and at worst 35% too low."}, "notes": ["The indices and the reflectance, at normal incidence, hold well below the gap and above the vibrations, and the polarisability is by Clausius and Mossotti's relation. A single permittivity is a mean over directions, and the single index and the reflectance follow from the mean electronic permittivity. The principal indices are listed lowest first, and the birefringence is their spread.", "Tensors have x along a and y in the plane of a and b, and a Born tensor is that of the atom at its site's listed position, with a row for each direction of the field. An element's sites are numbered in the structure's order.", "The structure's stability wasn't tested in HSE06.", "The remaining notes are on the crystal's structure and ground state.", "The gap of a halide in r²SCAN is typically 25 to 35% too narrow, by our tests."], "structure": {"cell": {"a": 6.178, "b": 8.632, "c": 6.064}, "sites": [["K", "4c", 0.0436, 0.25, 0.4894], ["Cd", "4a", 0, 0, 0], ["F", "4c", 0.4753, 0.25, 0.5798], ["F", "8d", 0.2088, 0.5422, 0.707]], "relaxed_in": "r²SCAN", "starting_structure": "a measured one from the Crystallography Open Database"}, "values": {"electronic_permittivity": 2.16, "refractive_index": 1.47, "principal_refractive_indices": [1.468, 1.469, 1.469], "birefringence": 0.001, "reflectance_below_the_gap": 0.036, "electronic_polarisability_Å3_per_formula_unit": 5.37, "electronic_permittivity_tensor": [[2.16, 0, 0], [0, 2.16, 0], [0, 0, 2.16]], "born_charges_e": [{"site": "K", "mean": 1.17, "tensor": [[1.17, 0, 0.04], [0, 1.17, 0], [0.04, 0, 1.18]]}, {"site": "Cd", "mean": 2.35, "tensor": [[2.35, -0.03, -0.05], [-0.05, 2.35, -0.06], [0.07, 0.1, 2.34]]}, {"site": "F1", "mean": -1.17, "tensor": [[-0.89, 0, -0.04], [0, -1.69, 0], [-0.01, 0, -0.95]]}, {"site": "F2", "mean": -1.18, "tensor": [[-1.32, 0.03, 0.38], [0.03, -0.92, -0.01], [0.38, 0, -1.29]]}]}, "measured": ["Measured: refractive index 1.46 (at 589 nm)."], "ground_state": {"method": "r²SCAN", "program": "dft", "energy_above_hull_meV_per_atom": 0, "magnetic_order": "none"}, "run_times": {"this_property": ["HSE06 single point (20 atoms, 8 k-points): 12 s on 16 vCPUs (AMD EPYC).", "HSE06 DFPT permittivity and Born charges with their ground state (20 atoms, 8 k-points, further k-points of its own for the field's response): 67 s on 16 vCPUs (AMD EPYC).", "Together these used 21 vCPU-minutes."]}}